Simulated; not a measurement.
{"formula": "LaCeTh2N4", "space_group": "P2/m", "property": "relaxed structure and formation energy", "method": {"name": "r²SCAN", "program": "our DFT code", "known_error": "On compounds other than oxides and halides in our tests, it missed measured formation enthalpies by 0.06 eV per atom and volumes by 1.6% on average. Its competing phases and elements may have used any of our builds. Put on one zero, their energies agreed within 0.13 meV per atom in nine of ten, but about one magnetic run in fifty ended in another state."}, "notes": ["A learned potential took the relaxation's first steps, and DFT finished it. No distortion of lower symmetry was looked for, except any that an order of spins or orbitals brings, so the crystal may be unstable against one.", "The values with spin–orbit coupling rest on a further run, with no atom moved and the spins started along c. All the others leave it out. In our tests on ThN and ThTe, the coupling raised the formation energy by 0.01 eV per atom in our DFT code, but by 0.06 and 0.03 in VASP.", "The hull is built from a list of measured and predicted phases of these elements, in the same method. Most of those were relaxed by a learned potential and then loosely by DFT, which in a few left the potential's cell as it was.", "In our tests the cohesive energies of Th to Cm missed by up to 1 eV per atom.", "The states at the Fermi level are averaged over about 0.1 eV.", "A label such as Th1 counts that element's sites, in the structure's order.", "The formation energy is relative to double hcp La, fcc Ce, fcc Th and N₂ molecules.", "Our list of phases has no other structure of this formula, so none was compared.", "r²SCAN leaves the 4f electron of trivalent Ce at the Fermi level, which can make an insulator a metal. A partly filled 4f shell has several states in r²SCAN, and a calculation can end in one that is up to 0.1 eV per atom above the lowest.", "Thorium has no stable isotope, so this crystal is radioactive.", "r²SCAN can give a metal moments that are too large, or that the real one lacks, and can choose the wrong order.", "The moment on Ce is the spin alone, without the orbital moment, which opposes the spin and is usually larger."], "caution": "Some of these results are doubtful; see the notes after them.", "values": {"formation_energy_eV_per_atom": -1.71, "energy_above_hull_meV_per_atom": 6, "cohesive_energy_eV_per_atom": 6.58, "band_gap_eV": 0.0, "states_at_fermi_level_per_eV_per_atom": 0.41, "unenhanced_sommerfeld_coefficient_mJ_per_K2_per_mol_of_atoms": 0.96, "density_g_per_cm3": 9.45, "volume_Å3_per_atom": 17.55, "magnetic_order": "antiferromagnetic", "kind_of_order_is_decided_in_this_method": false, "net_moment_μB_per_formula_unit": 0.0, "formation_energy_with_spin_orbit_eV_per_atom": -1.71, "band_gap_with_spin_orbit_eV": 0.0, "states_at_fermi_level_with_spin_orbit_per_eV_per_atom": 0.41, "dimensions_of_bonding": 3, "is_polar": false, "nearest_neighbours_Å": {"Th–N": 2.52, "Ce–N": 2.65, "La–N": 2.68}, "neighbours": {"La": "6 N at 2.68 Å, 6 Th at 3.67 Å, 2 La at 3.68 Å and 4 Ce at 3.68 Å [LaN₆ octahedron, angles 87 to 93°]", "Ce": "6 N (4 at 2.65 and 2 at 2.66 Å), 6 Th at 3.67 Å, 2 Ce at 3.68 Å and 4 La at 3.68 Å [CeN₆ octahedron, angles 87 to 93°]", "Th1": "6 N at 2.55 Å, 4 La at 3.67 Å, 2 Ce at 3.67 Å and 6 Th at 3.68 Å [ThN₆ octahedron, angles 86 to 94°]", "Th2": "6 N at 2.52 Å, 4 Ce at 3.67 Å, 2 La at 3.67 Å and 6 Th at 3.68 Å [ThN₆ octahedron, angles 86 to 94°]", "N1": "3 Th (1 at 2.52 and 2 at 2.55 Å), 2 Ce at 2.65 Å and 1 La at 2.68 Å", "N2": "3 Th (2 at 2.52 and 1 at 2.55 Å), 1 Ce at 2.66 Å and 2 La at 2.68 Å"}, "lowest_mixture_of_other_formulas": [{"formula": "LaThN2", "space_group": "R-3m", "share_of_atoms": 0.5, "formation_energy_eV_per_atom": -1.697, "structure_is_from": "the Materials Project"}, {"formula": "CeThN2", "space_group": "P4/mmm", "share_of_atoms": 0.5, "formation_energy_eV_per_atom": -1.735, "structure_is_by_analogy": true}], "energy_above_that_mixture_meV_per_atom": 6}, "structure": {"cell": {"a": 6.363, "b": 3.676, "c": 6.369, "beta": 109.5}, "sites": [["La", "1a", 0, 0, 0], ["Ce", "1f", 0, 0.5, 0.5], ["Th", "1e", 0.5, 0.5, 0], ["Th", "1g", 0.5, 0, 0.5], ["N", "2m", 0.2663, 0, 0.7517], ["N", "2n", 0.2708, 0.5, 0.2604]], "relaxed_in": "r²SCAN", "before_relaxation": {"source": "a calculated one from the Alexandria database", "space_group": "P2/m", "cell": {"a": 6.339, "b": 3.665, "c": 6.362, "beta": 109.48}, "sites": [["La", "1a", 0, 0, 0], ["Ce", "1f", 0, 0.5, 0.5], ["Th", "1e", 0.5, 0.5, 0], ["Th", "1g", 0.5, 0, 0.5], ["N", "2m", 0.2579, 0, 0.745], ["N", "2n", 0.2661, 0.5, 0.2632]]}}, "notes_on_the_results": {"notes": ["Through its 6 N, La shares edges with 2 La, 4 Ce and 6 Th, and corners with 6 Th. Through its 6 N, Ce shares edges with 4 La, 2 Ce and 6 Th, and corners with 6 Th. Through its 6 N, Th1 shares edges with 4 La, 2 Ce and 6 Th, and corners with 6 Ce. Through its 6 N, Th2 shares edges with 2 La, 4 Ce and 6 Th, and corners with 6 La.", "The magnetic order is undecided, since the lowest states are too close to rank with confidence."]}, "run_times": {"relaxation_and_ground_state": ["The learned potential PET-MAD, first guess at the structure, which DFT may not use (8 atoms): 11 s on 4 vCPUs (AMD EPYC).", "Our DFT code, r²SCAN single point, 9 runs (8 atoms): from 15 s (80 k-points, spin-polarised) to 39 s (240 k-points, spin-polarised, light settings) on 4 vCPUs, summing to 4.2 min.", "Our DFT code, r²SCAN single point, 13 runs (spin-polarised): from 10 s (8 atoms, 300 k-points, light settings) to 2.1 min (32 atoms, 192 k-points) on 16 vCPUs, summing to 7.6 min.", "Our DFT code, r²SCAN relaxation (8 atoms, 250 k-points, spin-polarised, 6 steps): 15 s on 16 vCPUs (AMD EPYC).", "Our DFT code, r²SCAN single point with band energies (32 atoms, 192 k-points, bands at 162 k-points, spin-polarised): 1.8 min on 16 vCPUs (AMD EPYC).", "Our DFT code, r²SCAN single point with density of states (32 atoms, 36 k-points, 288-point k-mesh for the density of states, spin-polarised): 70 s on 16 vCPUs (Intel Xeon).", "Our DFT code, r²SCAN+SOC single point with density of states (32 atoms, 36 k-points, 288-point k-mesh for the density of states): 3.3 min on 16 vCPUs (Intel Xeon).", "Together these used 4.0 vCPU-hours."]}}